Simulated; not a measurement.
{"formula": "BaCe2ZnN4", "space_group": "Cmcm", "property": "band gap", "method": {"name": "HSE06, without phonons or spin–orbit coupling, but for the values that name the coupling", "program": "dft", "known_error": "In our three tests on gaps that end in an empty f level, HSE06 without spin–orbit coupling lay 0 to 1.1 eV above the measured optical gap."}, "notes": ["Coordinates of k are in the reciprocal axes of the conventional cell."], "structure": {"cell": {"a": 3.616, "b": 12.083, "c": 11.878}, "sites": [["Ba", "4c", 0, 0.0988, 0.25], ["Ce", "8f", 0, 0.3672, 0.0529], ["Zn", "4c", 0, 0.8301, 0.25], ["N", "4a", 0, 0, 0], ["N", "4c", 0, 0.4195, 0.25], ["N", "8f", 0, 0.2533, 0.6046]], "relaxed_in": "r²SCAN", "starting_structure": "a calculated one from the Alexandria database"}, "values": {"band_gap_eV": 2.19, "gap_type": "indirect", "valence_top_at": "zone-boundary point k = (0, 1, 0.5)", "conduction_bottom_at": "zone-boundary point k = (0, 1, 0)", "least_direct_gap_eV": 2.35, "least_direct_gap_at": "zone-boundary point k = (0, 1, 0)", "band_gap_with_spin_orbit_eV": 2.1}, "ground_state": {"method": "r²SCAN", "program": "dft", "energy_above_hull_meV_per_atom": 0, "band_gap_eV": 1.38, "magnetic_order": "none"}, "notes_on_the_results": {"notes": ["At their nearest, the two edges' k-points lie 0.26 Å⁻¹ apart.", "The gap with spin–orbit coupling is HSE06's, less the 0.09 eV that the coupling takes from the gap in r²SCAN on this structure."]}, "run_times": {"this_property": ["HSE06 single point (16 atoms, 96 k-points): 3.5 min on 16 vCPUs (Intel Xeon).", "r²SCAN+SOC single point with band energies (16 atoms, 48 k-points, with a search for the band edges over many further k-points): 42 s on 16 vCPUs (Intel Xeon).", "Together these used 67 vCPU-minutes.", "Of these, the runs added for a study of the band edges with spin–orbit coupling (methods run: r²SCAN+SOC) used 11 vCPU-minutes.", "A calculation may also rest on runs that weren't added for it."]}}